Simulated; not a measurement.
{"series": "the step Si–Si + H₂ → Si–H + H–Si, at the O vacancy of amorphous SiO₂ in a stack of amorphous SiO₂ on monolayer MoS₂, by its depth at interface 1, monolayer MoS₂ under amorphous SiO₂", "what_changes": "its depth, and with it the local bonds and strain, which differ from site to site", "about": "These values are gathered from the members' own records, and the series may have further members that aren't given here. A pair of members is compared in the methods that have both. The methods disagree on it if two put it in opposite orders, each by more than any stated margin, and it's otherwise too close to tell if one is within that margin. Signs are counted likewise. A percentage is null where the mean size is within the margin. Agreement between methods doesn't show that they're right.", "quantities": [{"quantity": "the barrier from the start, in eV", "methods_and_checks": ["Plane-wave PAW DFT, with waves that fade out about a cutoff of 510 eV and end at 561, the one k-point (¼, ¼, ¼) and 0.01 eV of Gaussian smearing. A learned potential proposed each route, and r²SCAN and HSE06 each relaxed its ends and its elastic band, unless a member's note says otherwise. The other hybrids are single points on HSE06's path, and the other functionals on r²SCAN's. Each member has its own lowest route, so the partner atoms can differ, as well as what the series changes. A route has a start and an end. Each is this route's own local minimum, with the reactants or the products side by side, and their lowest form can lie well under it. A site alone was relaxed once from the clean stack's structure, with no search for lower forms. In this stack r²SCAN has rVV10 and HSE06 has D3(BJ), and the others have no dispersion. Against 10 measured activation energies of H₂'s reaction with dangling bonds and of the H's loss, with zero-point terms, HSE06 was 0.35 eV off on average (16% of their size). That missed our marks, but beat predicting no change between like cases. The others' mean misses were: HISS 0.36 eV (17%), r²SCAN 0.39 eV (18%). At the Si and Ge of a channel, its barriers counted from H₂ in the gas were on average 0.33 eV too low (21%), and its energies to free an H atom 0.48 eV too high (18%). Some of the measured barriers count from H₂ dissolved in the oxide, which could move that first error by 0.1 eV (6%) either way. Those are all in Si, SiGe, SiC or SiO₂, and no other material's, passivant's or step's energy was checked."], "members": [{"member": "at a depth of 2.5 Å (O149, which was bonded to four O)", "note": "In HSE06 the program warned that an end may lie above its minimum, which would make the barrier from it too low.", "HSE06": 1.94, "HISS": 2.11, "r²SCAN": 1.88, "RPBE": 2.11}, {"member": "at a depth of 3.2 Å (O106, which was bonded to four O)", "note": "In HSE06 and r²SCAN an atom over 5 Å away moves by over 0.4 Å between the ends, so the energies may include a change in the stack itself.", "HSE06": 2.28, "HISS": 2.43, "r²SCAN": 2.21, "RPBE": 2.37}, {"member": "at a depth of 4.5 Å (O130, which was bonded to four O)", "note": "In HSE06 and r²SCAN an atom over 5 Å away moves by over 0.4 Å between the ends, so the energies may include a change in the stack itself.", "HSE06": 2.69, "HISS": 2.87, "r²SCAN": 2.6, "RPBE": 2.81}, {"member": "at a depth of 8.0 Å (O97, which was bonded to four O)", "note": "In HSE06 and r²SCAN an atom over 5 Å away moves by over 0.4 Å between the ends, so the energies may include a change in the stack itself.", "HSE06": 2.13, "HISS": 2.24, "r²SCAN": 2.11, "RPBE": 1.87}], "agreement": {"margin": 0.05, "all methods": {"on_each_member's_sign": {"agree": 4, "disagree": 0}, "on_each_pair's_order": {"agree": 5, "disagree": 1}}, "HISS against HSE06": {"on_each_member's_sign": {"agree": 4, "disagree": 0}, "on_each_pair's_order": {"agree": 6, "disagree": 0}, "mean_difference": 0.153, "mean_absolute_difference_as_percent_of_the_mean_size": 6.7, "mean_absolute_difference_in_changes_between_members_as_percent_of_their_mean_size": 9.6}, "r²SCAN against HSE06": {"on_each_member's_sign": {"agree": 4, "disagree": 0}, "on_each_pair's_order": {"agree": 6, "disagree": 0}, "mean_difference": -0.06, "mean_absolute_difference_as_percent_of_the_mean_size": 2.7, "mean_absolute_difference_in_changes_between_members_as_percent_of_their_mean_size": 9.2}, "RPBE against HSE06": {"on_each_member's_sign": {"agree": 4, "disagree": 0}, "on_each_pair's_order": {"agree": 5, "disagree": 1}, "mean_difference": 0.03, "mean_absolute_difference_as_percent_of_the_mean_size": 7.1, "mean_absolute_difference_in_changes_between_members_as_percent_of_their_mean_size": 55.0}}}, {"quantity": "the reverse barrier, in eV", "methods_and_checks": ["Plane-wave PAW DFT, with waves that fade out about a cutoff of 510 eV and end at 561, the one k-point (¼, ¼, ¼) and 0.01 eV of Gaussian smearing. A learned potential proposed each route, and r²SCAN and HSE06 each relaxed its ends and its elastic band, unless a member's note says otherwise. The other hybrids are single points on HSE06's path, and the other functionals on r²SCAN's. Each member has its own lowest route, so the partner atoms can differ, as well as what the series changes. A route has a start and an end. Each is this route's own local minimum, with the reactants or the products side by side, and their lowest form can lie well under it. A site alone was relaxed once from the clean stack's structure, with no search for lower forms. In this stack r²SCAN has rVV10 and HSE06 has D3(BJ), and the others have no dispersion. Against 10 measured activation energies of H₂'s reaction with dangling bonds and of the H's loss, with zero-point terms, HSE06 was 0.35 eV off on average (16% of their size). That missed our marks, but beat predicting no change between like cases. The others' mean misses were: HISS 0.36 eV (17%), r²SCAN 0.39 eV (18%). At the Si and Ge of a channel, its barriers counted from H₂ in the gas were on average 0.33 eV too low (21%), and its energies to free an H atom 0.48 eV too high (18%). Some of the measured barriers count from H₂ dissolved in the oxide, which could move that first error by 0.1 eV (6%) either way. Those are all in Si, SiGe, SiC or SiO₂, and no other material's, passivant's or step's energy was checked."], "members": [{"member": "at a depth of 2.5 Å (O149, which was bonded to four O)", "note": "In HSE06 the program warned that an end may lie above its minimum, which would make the barrier from it too low.", "HSE06": 3.51, "HISS": 3.77, "r²SCAN": 3.45, "RPBE": 3.33}, {"member": "at a depth of 3.2 Å (O106, which was bonded to four O)", "note": "In HSE06 and r²SCAN an atom over 5 Å away moves by over 0.4 Å between the ends, so the energies may include a change in the stack itself.", "HSE06": 3.1, "HISS": 3.31, "r²SCAN": 3.0, "RPBE": 2.9}, {"member": "at a depth of 4.5 Å (O130, which was bonded to four O)", "note": "In HSE06 and r²SCAN an atom over 5 Å away moves by over 0.4 Å between the ends, so the energies may include a change in the stack itself.", "HSE06": 2.83, "HISS": 3.13, "r²SCAN": 2.76, "RPBE": 2.81}, {"member": "at a depth of 8.0 Å (O97, which was bonded to four O)", "note": "In HSE06 and r²SCAN an atom over 5 Å away moves by over 0.4 Å between the ends, so the energies may include a change in the stack itself.", "HSE06": 3.11, "HISS": 3.46, "r²SCAN": 3.03, "RPBE": 3.1}], "agreement": {"margin": 0.05, "all methods": {"on_each_member's_sign": {"agree": 4, "disagree": 0}, "on_each_pair's_order": {"agree": 5, "disagree": 0, "too_close_to_tell": 1}}, "HISS against HSE06": {"on_each_member's_sign": {"agree": 4, "disagree": 0}, "on_each_pair's_order": {"agree": 5, "disagree": 0, "too_close_to_tell": 1}, "mean_difference": 0.28, "mean_absolute_difference_as_percent_of_the_mean_size": 8.9, "mean_absolute_difference_in_changes_between_members_as_percent_of_their_mean_size": 22.4}, "r²SCAN against HSE06": {"on_each_member's_sign": {"agree": 4, "disagree": 0}, "on_each_pair's_order": {"agree": 5, "disagree": 0, "too_close_to_tell": 1}, "mean_difference": -0.0775, "mean_absolute_difference_as_percent_of_the_mean_size": 2.5, "mean_absolute_difference_in_changes_between_members_as_percent_of_their_mean_size": 6.3}, "RPBE against HSE06": {"on_each_member's_sign": {"agree": 4, "disagree": 0}, "on_each_pair's_order": {"agree": 5, "disagree": 0, "too_close_to_tell": 1}, "mean_difference": -0.102, "mean_absolute_difference_as_percent_of_the_mean_size": 3.3, "mean_absolute_difference_in_changes_between_members_as_percent_of_their_mean_size": 35.6}}}, {"quantity": "the reaction energy, in eV", "methods_and_checks": ["Plane-wave PAW DFT, with waves that fade out about a cutoff of 510 eV and end at 561, the one k-point (¼, ¼, ¼) and 0.01 eV of Gaussian smearing. A learned potential proposed each route, and r²SCAN and HSE06 each relaxed its ends and its elastic band, unless a member's note says otherwise. The other hybrids are single points on HSE06's path, and the other functionals on r²SCAN's. Each member has its own lowest route, so the partner atoms can differ, as well as what the series changes. A route has a start and an end. Each is this route's own local minimum, with the reactants or the products side by side, and their lowest form can lie well under it. A site alone was relaxed once from the clean stack's structure, with no search for lower forms. In this stack r²SCAN has rVV10 and HSE06 has D3(BJ), and the others have no dispersion. Against 10 measured activation energies of H₂'s reaction with dangling bonds and of the H's loss, with zero-point terms, HSE06 was 0.35 eV off on average (16% of their size). That missed our marks, but beat predicting no change between like cases. The others' mean misses were: HISS 0.36 eV (17%), r²SCAN 0.39 eV (18%). At the Si and Ge of a channel, its barriers counted from H₂ in the gas were on average 0.33 eV too low (21%), and its energies to free an H atom 0.48 eV too high (18%). Some of the measured barriers count from H₂ dissolved in the oxide, which could move that first error by 0.1 eV (6%) either way. Those are all in Si, SiGe, SiC or SiO₂, and no other material's, passivant's or step's energy was checked."], "members": [{"member": "at a depth of 2.5 Å (O149, which was bonded to four O)", "note": "In HSE06 the program warned that an end may lie above its minimum, which would make the barrier from it too low.", "HSE06": -1.56, "HISS": -1.66, "r²SCAN": -1.57, "RPBE": -1.22}, {"member": "at a depth of 3.2 Å (O106, which was bonded to four O)", "note": "In HSE06 and r²SCAN an atom over 5 Å away moves by over 0.4 Å between the ends, so the energies may include a change in the stack itself.", "HSE06": -0.83, "HISS": -0.88, "r²SCAN": -0.79, "RPBE": -0.52}, {"member": "at a depth of 4.5 Å (O130, which was bonded to four O)", "note": "In HSE06 and r²SCAN an atom over 5 Å away moves by over 0.4 Å between the ends, so the energies may include a change in the stack itself.", "HSE06": -0.14, "HISS": -0.26, "r²SCAN": -0.16, "RPBE": -0.01}, {"member": "at a depth of 8.0 Å (O97, which was bonded to four O)", "note": "In HSE06 and r²SCAN an atom over 5 Å away moves by over 0.4 Å between the ends, so the energies may include a change in the stack itself.", "HSE06": -0.98, "HISS": -1.22, "r²SCAN": -0.92, "RPBE": -1.22}], "agreement": {"margin": 0.05, "all methods": {"on_each_member's_sign": {"agree": 3, "disagree": 0, "too_close_to_tell": 1}, "on_each_pair's_order": {"agree": 5, "disagree": 0, "too_close_to_tell": 1}}, "HISS against HSE06": {"on_each_member's_sign": {"agree": 4, "disagree": 0}, "on_each_pair's_order": {"agree": 6, "disagree": 0}, "mean_difference": -0.127, "mean_absolute_difference_as_percent_of_the_mean_size": 14.5, "mean_absolute_difference_in_changes_between_members_as_percent_of_their_mean_size": 13.4}, "r²SCAN against HSE06": {"on_each_member's_sign": {"agree": 4, "disagree": 0}, "on_each_pair's_order": {"agree": 6, "disagree": 0}, "mean_difference": 0.0175, "mean_absolute_difference_as_percent_of_the_mean_size": 3.7, "mean_absolute_difference_in_changes_between_members_as_percent_of_their_mean_size": 6.6}, "RPBE against HSE06": {"on_each_member's_sign": {"agree": 3, "disagree": 0, "too_close_to_tell": 1}, "on_each_pair's_order": {"agree": 5, "disagree": 0, "too_close_to_tell": 1}, "mean_difference": 0.135, "mean_absolute_difference_as_percent_of_the_mean_size": 29.1, "mean_absolute_difference_in_changes_between_members_as_percent_of_their_mean_size": 43.5}}}, {"quantity": "the top's height over the separated reactants, with the site neutral, any molecule in the gas and any carrier at the band edge of monolayer MoS₂, in eV", "methods_and_checks": ["Plane-wave PAW DFT, with waves that fade out about a cutoff of 510 eV and end at 561, the one k-point (¼, ¼, ¼) and 0.01 eV of Gaussian smearing. A learned potential proposed each route, and r²SCAN and HSE06 each relaxed its ends and its elastic band, unless a member's note says otherwise. The other hybrids are single points on HSE06's path, and the other functionals on r²SCAN's. Each member has its own lowest route, so the partner atoms can differ, as well as what the series changes. A route has a start and an end. Each is this route's own local minimum, with the reactants or the products side by side, and their lowest form can lie well under it. A site alone was relaxed once from the clean stack's structure, with no search for lower forms. In this stack r²SCAN has rVV10 and HSE06 has D3(BJ), and the others have no dispersion. Against 10 measured activation energies of H₂'s reaction with dangling bonds and of the H's loss, with zero-point terms, HSE06 was 0.35 eV off on average (16% of their size). That missed our marks, but beat predicting no change between like cases. The others' mean misses were: HISS 0.36 eV (17%), r²SCAN 0.39 eV (18%). At the Si and Ge of a channel, its barriers counted from H₂ in the gas were on average 0.33 eV too low (21%), and its energies to free an H atom 0.48 eV too high (18%). Some of the measured barriers count from H₂ dissolved in the oxide, which could move that first error by 0.1 eV (6%) either way. Those are all in Si, SiGe, SiC or SiO₂, and no other material's, passivant's or step's energy was checked."], "members": [{"member": "at a depth of 2.5 Å (O149, which was bonded to four O)", "note": "In HSE06 the program warned that an end may lie above its minimum, which would make the barrier from it too low.", "HSE06": 1.77, "HISS": 2.05, "r²SCAN": 1.75, "RPBE": 2.12}, {"member": "at a depth of 3.2 Å (O106, which was bonded to four O)", "note": "In HSE06 and r²SCAN an atom over 5 Å away moves by over 0.4 Å between the ends, so the energies may include a change in the stack itself.", "HSE06": 2.14, "HISS": 2.42, "r²SCAN": 2.11, "RPBE": 2.48}, {"member": "at a depth of 4.5 Å (O130, which was bonded to four O)", "note": "In HSE06 and r²SCAN an atom over 5 Å away moves by over 0.4 Å between the ends, so the energies may include a change in the stack itself.", "HSE06": 2.55, "HISS": 2.85, "r²SCAN": 2.49, "RPBE": 2.89}, {"member": "at a depth of 8.0 Å (O97, which was bonded to four O)", "note": "In HSE06 and r²SCAN an atom over 5 Å away moves by over 0.4 Å between the ends, so the energies may include a change in the stack itself.", "HSE06": 2.25, "HISS": 2.49, "r²SCAN": 2.24, "RPBE": 2.38}], "agreement": {"margin": 0.05, "all methods": {"on_each_member's_sign": {"agree": 4, "disagree": 0}, "on_each_pair's_order": {"agree": 5, "disagree": 1}}, "HISS against HSE06": {"on_each_member's_sign": {"agree": 4, "disagree": 0}, "on_each_pair's_order": {"agree": 6, "disagree": 0}, "mean_difference": 0.275, "mean_absolute_difference_as_percent_of_the_mean_size": 12.6, "mean_absolute_difference_in_changes_between_members_as_percent_of_their_mean_size": 7.3}, "r²SCAN against HSE06": {"on_each_member's_sign": {"agree": 4, "disagree": 0}, "on_each_pair's_order": {"agree": 6, "disagree": 0}, "mean_difference": -0.03, "mean_absolute_difference_as_percent_of_the_mean_size": 1.4, "mean_absolute_difference_in_changes_between_members_as_percent_of_their_mean_size": 6.5}, "RPBE against HSE06": {"on_each_member's_sign": {"agree": 4, "disagree": 0}, "on_each_pair's_order": {"agree": 5, "disagree": 1}, "mean_difference": 0.29, "mean_absolute_difference_as_percent_of_the_mean_size": 13.3, "mean_absolute_difference_in_changes_between_members_as_percent_of_their_mean_size": 26.9}}}]}